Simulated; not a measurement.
{"material": "Fm-3m YP(100) on Pm-3m Ba₃SnO(100)", "family": "joints between two conductors", "design": {"substrate": "Ba3SnO", "film": "YP", "fit": 1}, "method": "One abrupt interface between two stoichiometric slabs in vacuum, at 0 K, with the film strained to the substrate. Indices are on the axes of each space group's standard setting. Each crystal was relaxed beforehand in r²SCAN+rVV10 in VASP. The learned potential PET-MAD ranked its faces and endings, and with D3 chose the arrangement, and but for magnetic metals and some other magnets set the film's thinning and inner displacements and each slab's far face, which DFT holds as they are. r²SCAN+rVV10 in our DFT code (PAW, 480 eV, dipole correction) relaxed up to 6 Å on each side of the interface, and the same atoms of each slab alone, for up to three pairs of endings. The values are those of the pair with the highest work of separation less the cost of its two cuts, which is the potential's less what the bare slabs gain in DFT.", "check_against_measurements": {"summary": "The works were compared with published values for 30 pairs. The 6 pairs of solid elements, whose values rest on estimated surface energies, were 0.27 J/m² off (root mean square), but the 24 of a metal on a carbide, nitride or boride, mostly measured as liquid drops and then raised by 28% (the median by which the solid metals' calculated surface energies exceed their liquids' measured surface tensions), were 1.3 J/m² too high on average, and their differences hardly beat predicting none (1.15 against 1.26 J/m²). The work functions of 41 faces, nearly all of elements, were 0.31 eV off, and 0.11 eV too low on average. Works between other compounds, and the distance, are unchecked. About a fifth of the library was added after this comparison: most of its magnets, ordered alloys and semimetals, every crystal of over 24 atoms, and those with Pr, Nd or a noble gas.", "properties": {"work of separation": {"bar": "missed, with an error in a change of 1.18 J/m², against a bar of 0.45 and 1.44 for predicting no change", "least_change_taken_as_resolved": "1.45 J/m²"}, "contact potential": {"bar": "missed, with an error in a change of 0.41 eV, against a bar of 0.30 and 0.82 for predicting no change", "least_change_taken_as_resolved": "0.45 eV"}}}, "warnings": ["Nothing tests how far the two crystals would react in time, or whether this interface could be grown. Other faces, endings or oxygen contents can give very different values."], "caution": "Some of these results are doubtful; see the notes after them.", "substrate": {"formula": "Ba3SnO", "space_group": "Pm-3m", "lattice_lengths_A": [5.438, 5.438, 5.438], "face": "(100)", "cells_in_the_ending": 1, "outer_planes_before_relaxing": "Ba₂O, BaSn at 2.7 Å", "on_the_relaxed_bare_face": "each element's outermost atom lies at a depth of 0.0 Å for Ba, 0.2 Å for O and 2.6 Å for Sn", "bare_work_function_eV": 2.62}, "film": {"formula": "YP", "space_group": "Fm-3m", "lattice_lengths_A": [5.67, 5.67, 5.67], "face": "(100)", "cells_in_the_ending": 1, "outer_planes_before_relaxing": "YP, YP at 2.8 Å", "on_the_relaxed_bare_face": "each element's outermost atom lies at a depth of 0.0 Å for P and 0.1 Å for Y", "note": "The lattice lengths are the unstrained crystal's, and the bare levels the strained film's.", "bare_work_function_eV": 4.03}, "fit": "2 cells of YP(100) on 1 of Ba₃SnO(100), with [010] along [010], in 29.6 Å² and 35 atoms; the film is strained by −4.1% and −4.1% in the plane and +0.6% along its normal", "values": {"work_of_separation_J_per_m2": 1.26, "shortest_distance_across_A": 2.53, "contact_potential_eV": 1.41}, "standard_errors": {}, "definitions": {"work_of_separation_J_per_m2": "The energy to part the interface into two relaxed slabs, with the film still strained.", "shortest_distance_across_A": "The shortest distance between an atom of the substrate and one of the film.", "contact_potential_eV": "The film's work function less the substrate's, on the bare faces that join."}, "search": ["the learned potential PET-MAD, with D3's dispersion, relaxed 32 placings of 2 pairs of endings, and has a work of separation of 1.17 J/m² for this one", "Ba₃SnO ends, before relaxing and in one cell of its face, in Ba₂O, BaSn at 2.7 Å", "YP ends, before relaxing and in one cell of its face, in YP, YP at 2.8 Å"], "other_endings": ["in the same DFT with Ba₃SnO ending in BaSn, Ba₂O at 2.7 Å, which ranks 0.44 J/m² behind: contact potential +1.03 eV and work of separation 0.82 J/m², with a bare work function of 3.00 eV for Ba₃SnO and P–Sn nearest across (its joined cell's furthest atom, of P, moved 0.56 Å)"], "bonding": "shortest distance across 2.53 Å (Y–O, the film's atom first); contacts within 1.17 times their covalent radii and 0.7 Å of both atoms' shortest: Y–O 3.4 per nm² at 2.53 Å, P–Ba 6.8 per nm² at 3.04 Å", "structure": {"cell_A": [[5.438, 0.0, 0.0], [0.0, 5.438, 0.0], [0.0, 0.0, 43.2]], "symbols": "Ba Sn Ba Ba O Ba Sn Ba Ba O Ba Sn Ba Ba O Y P Y P Y P Y P Y P Y P Y P Y P Y P Y P", "substrate_atoms": 15, "positions_from_the_learned_potential_A": [[2.71, 2.72, 7.52], [5.43, 0.01, 8.0], [5.44, 2.73, 10.41], [2.71, 0.01, 10.42], [2.7, 2.73, 10.26], [2.72, 2.72, 13.12], [0.0, 0.0, 13.12], [0.0, 2.72, 15.84], [2.72, 0.0, 15.84], [2.72, 2.72, 15.84], [2.73, 2.72, 18.48], [0.01, 0.0, 18.62], [0.01, 2.72, 21.1], [2.74, 0.0, 21.09], [2.72, 2.72, 21.51], [2.73, 2.72, 35.55], [2.73, 0.01, 35.68], [2.73, 0.0, 32.78], [2.73, 2.72, 32.77], [2.73, 2.72, 29.93], [2.73, 0.0, 29.93], [2.73, 0.0, 27.09], [2.73, 2.72, 27.01], [2.72, 2.72, 23.9], [2.72, 0.01, 24.18], [0.01, 0.0, 35.55], [0.01, 2.72, 35.68], [0.01, 2.72, 32.78], [0.01, 0.01, 32.77], [0.01, 0.0, 29.93], [0.01, 2.72, 29.93], [0.01, 2.72, 27.09], [0.01, 0.01, 27.13], [0.0, 0.0, 24.45], [0.0, 2.73, 24.18]], "relaxed_positions_A": [[2.71, 2.72, 7.52], [5.43, 0.01, 8.0], [5.44, 2.73, 10.41], [2.71, 0.01, 10.42], [2.7, 2.73, 10.26], [2.72, 2.72, 13.12], [0.0, 0.0, 13.12], [0.0, 2.72, 15.84], [2.72, 0.0, 15.84], [2.72, 2.72, 15.84], [2.72, 2.72, 18.5], [0.0, 0.0, 18.56], [0.0, 2.72, 21.14], [2.72, 0.0, 21.14], [2.72, 2.72, 21.5], [2.73, 2.72, 35.58], [2.73, 0.01, 35.71], [2.73, 0.01, 32.82], [2.72, 2.73, 32.8], [2.72, 2.72, 29.96], [2.72, 0.0, 29.96], [2.72, 0.0, 27.13], [2.72, 2.72, 27.03], [2.72, 2.72, 24.03], [2.72, 0.0, 24.18], [0.01, 0.01, 35.58], [0.01, 2.73, 35.71], [0.01, 2.72, 32.82], [0.01, 0.01, 32.8], [0.01, 0.0, 29.96], [0.01, 2.72, 29.96], [0.01, 2.72, 27.13], [0.0, 0.0, 27.12], [0.0, 0.0, 24.44], [0.0, 2.72, 24.18]], "largest_force_eV_per_A": 0.014}, "notes_on_the_results": {"warnings": ["Ba₃SnO has few states at its Fermi level, which its faces, strain or doping can therefore move, and it's calculated without spin–orbit coupling.", "YP has few states at its Fermi level, which its faces, strain or doping can therefore move, and it's calculated without spin–orbit coupling."]}, "run_times": ["structure search with the learned potential PET-MAD and D3 (35 atoms): 95 s on 16 vCPUs (AMD EPYC).", "r²SCAN+rVV10 relaxation of a slab in our DFT code, 3 runs (20 to 35 atoms): 20 to 145 s each on 16 vCPUs (Intel Xeon).", "r²SCAN+rVV10 single point of a slab in our DFT code, 3 runs (20 to 35 atoms): 72 to 215 s each on 16 vCPUs (Intel Xeon).", "r²SCAN+rVV10 relaxation of a slab in our DFT code, 2 runs (15 atoms): 84 to 200 s each on 16 vCPUs (AMD EPYC, Intel Xeon).", "r²SCAN+rVV10 single point of a slab in our DFT code, 2 runs (15 atoms): 126 to 129 s each on 16 vCPUs (AMD EPYC)."]}